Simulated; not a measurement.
{"formula": "SrPt2In2", "space_group": "P2_1/m", "property": "plasma frequency and Fermi velocity", "method": {"name": "r²SCAN", "program": "The DFT code and BoltzTraP2 26.3.1", "known_error": "In our tests on 28 metals, its plasma frequencies missed the measured ones by 13% in the median and were mostly too high, most of all in the magnets Fe and FeSn, at 1.7 and 2.6 times the measured."}, "notes": ["BoltzTraP2 interpolated the bands from 680 irreducible k-points. The sums over the Fermi surface are at 300 K, without spin–orbit coupling. The plasma frequency is Drude's, unscreened. All electrons are taken to have one mean free path λ, which isn't calculated. Correlations that make electrons heavier are left out."], "caution": "The crystal's structure or ground state is in some doubt; see the notes after the results.", "values": {"plasma_frequency_eV": 4.51, "rms_fermi_velocity_1e5_m_per_s": 6.37, "resistivity_times_mean_free_path_1e-16_ohm_m2": 16.0, "lowest_plasma_frequency_eV": 3.22, "highest_plasma_frequency_eV": 5.3, "resistivity_times_mean_free_path_along_best_axis_1e-16_ohm_m2": 11.5, "resistivity_times_mean_free_path_along_worst_axis_1e-16_ohm_m2": 31.8}, "structure": {"cell": {"a": 4.863, "b": 4.592, "c": 10.524, "beta": 93.97}, "sites": [["Sr", "2e", 0.2224, 0.25, 0.2424], ["Pt", "2e", 0.2747, 0.25, 0.6312], ["Pt", "2e", 0.8315, 0.25, 0.9963], ["In", "2e", 0.3185, 0.25, 0.8856], ["In", "2e", 0.7551, 0.25, 0.5052]], "relaxed_in": "r²SCAN", "starting_structure": "a calculated one from the Alexandria database"}, "ground_state": {"method": "r²SCAN", "program": "dft", "energy_above_hull_meV_per_atom": 0, "magnetic_order": "none"}, "notes_on_the_results": {"notes": ["The plasma frequency is 5.30 eV along b, 4.74 at 5° from a and 3.22 at 5° from the normal to the ab plane, with a root mean square of 4.51. On their own k-mesh, these sums have 0.45 states per eV and atom at the Fermi level.", "The resistivity times λ is 11.5 × 10⁻¹⁶ Ω m² along b, 14.5 at 4° from a and 31.8 at 4° from the normal to the ab plane, with a harmonic mean of 16.0.", "The remaining notes are on the crystal's structure and ground state.", "Learned potentials relaxed some other structures of this formula and put them higher, and DFT didn't calculate them, so one may still be lower."]}, "run_times": {"this_property": ["r²SCAN single point with band energies, 5 runs (10 atoms, 196 k-points): from 15 s (bands at 99 k-points) to 28 s (bands at 320 k-points) on 16 vCPUs (AMD EPYC), summing to 1.9 min.", "BoltzTraP2, band interpolation and Boltzmann transport, 3 runs (10 atoms, 8 bands): from 6 s (99 irreducible k-points) to 10 s (680 irreducible k-points) on 4 vCPUs (AMD EPYC), summing to 23 s.", "Together these used 31 vCPU-minutes."]}}